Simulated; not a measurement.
{"formula": "LaAu7Zn5", "space_group": "Imm2", "property": "orbital make-up of the electronic states", "method": {"name": "r²SCAN, with Löwdin's projections of the states", "program": "our DFT code", "known_error": "In our tests on 61 crystals, our DFT code and VASP agreed within 0.05 eV on a centre and 1 point on a share nine times in ten, but another choice of orbitals often changes a share by 10 to 60% of itself, and typically moves a centre by 0.1 eV, or by 0.3 for an early metal's d and 0.7 for a metal's p."}, "notes": ["Our DFT code projects the states on free atoms' orbitals, made orthogonal by Löwdin's method, and our own script averages over energy, so counts and shares are approximate.", "A shell's centre is the mean energy of the middle 80% of its filled states, over all its element's atoms, and its marks are the means around their 10% and 90% points. Its count includes its share of the bonds, so a formally empty shell has one too.", "In our tests against measurement (in arXiv:1505.05245 and arXiv:2007.11150), r²SCAN put the d states of Zn and Cd 1.6 to 3.2 eV too high.", "Energies are from the Fermi level, and states are counted down to −12 eV, or −17 for La 5d and Zn 3d. A shell may have gaps between its marks, so its centre is a mean and needn't be a level. Weight in a distant band can pull a mark far out, and the centre too.", "Densities of states are of both spins, and are converged to about 5%, except beside narrow peaks and in dips. Those at the Fermi level are averaged over about 0.1 eV, so beside a steep edge they take in its tail.", "The d shell of La is wide enough to take in part of the neighbours' states, so its weight in the filled states and at the Fermi level can be too high.", "The f shell of La is empty in the free atom, so its count is mixed in from other states, and its weight in the filled states and at the Fermi level depends much on the projection.", "These states are calculated without spin–orbit coupling, which would split Au 5d."], "caution": "Some of these results are doubtful; see the notes after them.", "values": {"filled_shells": {"La 5d": {"electrons_per_atom": 2.5, "centre_eV": -3.24, "lower_mark_eV": -7.1, "upper_mark_eV": -0.3}, "La 4f": {"electrons_per_atom": 0.2, "centre_eV": -2.61, "lower_mark_eV": -6.0, "upper_mark_eV": -0.2}, "Au 5d": {"electrons_per_atom": 9.7, "centre_eV": -4.8, "lower_mark_eV": -6.5, "upper_mark_eV": -3.3}, "Zn 3d": {"electrons_per_atom": 10.0, "centre_eV": -7.79, "lower_mark_eV": -8.3, "upper_mark_eV": -6.9}}, "states_at_the_fermi_level_per_eV_per_atom": 0.34, "mean_states_per_eV_per_atom_in_ranges_from_the_fermi_level": {"−1.5 to 0 eV": 0.29, "−0.3 to 0 eV": 0.33, "0 to 0.3 eV": 0.34, "0 to 1.5 eV": 0.32}, "shares_at_the_fermi_level_percent": {"La 5d": 20, "Au 5d": 11, "La 4f": 2, "Zn 3d": 1, "the rest": 66}, "states_at_the_fermi_level_per_eV_per_atom_of_its_element": {"La 5d": 0.87, "La 4f": 0.092, "Au 5d": 0.072, "Zn 3d": 0.008}}, "structure": {"cell": {"a": 5.25, "b": 9.462, "c": 9.146}, "sites": [["La", "2a", 0, 0, 0], ["Au", "2a", 0, 0, 0.3362], ["Au", "2a", 0, 0, 0.6553], ["Au", "2b", 0, 0.5, 0.2797], ["Au", "4d", 0, 0.3023, 0.521], ["Au", "4d", 0, 0.3436, 0.0028], ["Zn", "2b", 0, 0.5, 0.7442], ["Zn", "8e", 0.247, 0.2496, 0.2634]], "relaxed_in": "r²SCAN", "starting_structure": "a calculated one from the Alexandria database"}, "ground_state": {"method": "r²SCAN", "program": "our DFT code", "energy_above_hull_meV_per_atom": 20, "magnetic_order": "none"}, "notes_on_the_results": {"notes": ["Within 1.5 eV of the Fermi level the density of states, per eV and atom and averaged over about 0.1 eV, is highest (0.37) at +0.45 eV. Within 1.5 eV of the Fermi level it is lowest (0.23) at −0.85 eV.", "The rest of the states lies in shells that aren't named, such as most elements' outer s, or in no orbital, as between the atoms. At the Fermi level it is so large that the named shells are a poor description. Most metals' empty p shells aren't projected on, so their neighbours' counts and shares take in part of that weight."]}, "run_times": {"this_property": ["Our DFT code, r²SCAN single point with density of states (13 atoms, 8×8×8 k-mesh, 14×14×14 k-mesh for the density of states): 2.5 min on 16 vCPUs (AMD EPYC)."]}}